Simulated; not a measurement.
{"property": "energy of a planar fault", "host": "InP", "host_structure": "zinc-blende", "fault": "coherent twin boundary on (1 1 1)", "condition": "+2% of biaxial strain", "series": ["The coherent twin boundary on (1 1 1) in zinc-blende InP, by biaxial strain"], "definition": "The energy is the excess over the perfect crystal, for each unit of the fault's area. The twin is a rotated one, which keeps the crystal's polarity. The strain lies in the fault's plane, and the crystal is free along the normal.", "method": "r²SCAN, with plane waves and PAW, in a periodic cell of 40 atoms with no vacuum, and two boundaries in its 67 Å. The stacking defines the structure, so none was searched for. The atoms and the cell relaxed along the normal, keeping the threefold symmetry. The plane waves faded out smoothly about a cutoff of 360 eV, with Gaussian smearing of 0.01 eV, and energies are taken to zero width. It was relaxed on 6×6×1 k-points, and its energy is on 11×11×1. The DFT code's search for lower electronic states ran on each final structure, and included magnetic ones. HSE06, PBEsol and LDA repeated it as single points on r²SCAN's structures, at 300, 300 and 300 eV. The structures were scaled by 0.995 for PBEsol and 0.987 for LDA, which brings the pure host to that functional's own volume. HSE06 took the coarser mesh, and its energies add r²SCAN's change from that to the finer one. TASK gave band edges alone. There is no spin–orbit coupling, and no vibration or temperature. Neighbours are listed out to 3.12 Å, or to 1.22 times the nearest one's distance if that is more.", "known_errors": "Against measured intrinsic, I2 and single Shockley faults in 20 semiconductors, the median error was 10% (6 mJ/m²) in r²SCAN, 11% in HSE06, 18% in PBEsol and 29% in LDA. r²SCAN missed by a factor of 1.7 to 4.6 in ZnO, where it was low, and in GaN, InN, BeO, ZnS and ZnSe, where it was high. Other stackings' energies weren't checked. Cells half as long again moved 14 faults' energies by 1.2 mJ/m² (0.5%) on average, and at most by 9 (2.5%). The effect of strain or of carriers hasn't been checked against measurements.", "fault_energy_mJ_per_m2": {"r2SCAN": 13.1, "HSE06": 11.0, "PBEsol": 12.8, "LDA": 15.0}, "agreement": "The methods agree on the sign. They span 4, or 31% of their mean size.", "band_edges": {"about": "These are one-electron levels of the repeated cell, with no exciton. Each shift is from the perfect crystal's edge, aligned by the atoms' potentials midway between faults, and a narrowing over the gap means that the bands overlap. r²SCAN looked for the edges at the crystal's valleys and along lines of the plane's zone, and the other functionals took its best k-points, which are in the cell's first two reciprocal vectors. A share is a level's within 4 Å of a fault's middle, where 20% of the atoms lie. A level that the fault binds weakly or repels depends on the faults' spacing, and on the field that their steps of potential leave between them. A shift away from the gap comes from the repetition, and a lone fault has none. Against 12 measured falls of an exciton's energy at stacking faults, HSE06's narrowing had a median error of 23% (0.03 eV). It was within 15% for six of seven faults in 4H-SiC and 78% too large for the (4,1) fault, and 31 to 52% too small in GaN, ZnO and GaAs. Other boundaries' levels weren't checked. Cells half as long again moved five narrowings by 0.02 eV (14%) on average, and more than doubled 3C-SiC's, which is polar.", "HSE06": {"perfect_gap_eV": 1.043, "narrowing_eV": -0.017, "last_filled_level": {"shift_eV": -0.005, "share_near_a_fault": 0.2, "k_in_the_plane": [0.0, 0.0]}, "first_empty_level": {"shift_eV": 0.011, "share_near_a_fault": 0.18, "k_in_the_plane": [0.0, 0.0]}}, "r2SCAN": {"perfect_gap_eV": 0.733, "narrowing_eV": -0.016, "last_filled_level": {"shift_eV": -0.005, "share_near_a_fault": 0.19, "k_in_the_plane": [0.0, 0.0]}, "first_empty_level": {"shift_eV": 0.011, "share_near_a_fault": 0.17, "k_in_the_plane": [0.0, 0.0]}}, "TASK": {"perfect_gap_eV": 1.482, "narrowing_eV": -0.018, "last_filled_level": {"shift_eV": -0.005, "share_near_a_fault": 0.2, "k_in_the_plane": [0.0, 0.0]}, "first_empty_level": {"shift_eV": 0.013, "share_near_a_fault": 0.16, "k_in_the_plane": [0.0, 0.0]}}, "agreement_on_the_narrowing": "The methods agree on the sign. They span 0.002, or 12% of their mean size."}, "rise_in_an_electron's_potential_energy_across_the_fault_towards_the_cation_face_eV": {"r2SCAN": 0.025, "HSE06": 0.029, "PBEsol": 0.022, "LDA": 0.018}, "at_the_fault_r2SCAN": {"energy_for_each_cell_of_the_plane_meV": 12.8, "area_of_that_cell_ang2": 15.72, "on_the_coarser_mesh_mJ_per_m2": 12.9, "expansion_along_the_normal_ang": 0.013, "layers_by_cubic_or_hexagonal_stacking": "ccccchccccccccchcccc", "nearest_inequivalent_atoms": [{"element": "P", "height_ang": -5.47, "stacking": "cubic", "neighbours_ang": "1 In at 2.562, 3 In at 2.589", "bader_charge_e": -0.97}, {"element": "In", "height_ang": -4.66, "stacking": "cubic", "neighbours_ang": "1 P at 2.562, 3 P at 2.589", "bader_charge_e": 0.97}, {"element": "P", "height_ang": -2.1, "stacking": "cubic", "neighbours_ang": "1 In at 2.562, 3 In at 2.591", "bader_charge_e": -0.98}, {"element": "In", "height_ang": -1.29, "stacking": "hexagonal", "neighbours_ang": "1 P at 2.571, 3 P at 2.591", "bader_charge_e": 0.98}, {"element": "P", "height_ang": 1.29, "stacking": "hexagonal", "neighbours_ang": "1 In at 2.571, 3 In at 2.589", "bader_charge_e": -0.98}, {"element": "In", "height_ang": 2.09, "stacking": "cubic", "neighbours_ang": "1 P at 2.562, 3 P at 2.589", "bader_charge_e": 0.98}, {"element": "P", "height_ang": 4.66, "stacking": "cubic", "neighbours_ang": "1 In at 2.562, 3 In at 2.589", "bader_charge_e": -0.97}, {"element": "In", "height_ang": 5.47, "stacking": "cubic", "neighbours_ang": "1 P at 2.562, 3 P at 2.589", "bader_charge_e": 0.97}]}, "perfect_crystal_r2SCAN": {"space_group": "F-43m (216)", "unstrained_cell_to_which_the_indices_refer": {"a_ang": 5.907, "b_ang": 5.907, "c_ang": 5.907, "alpha": 90.0, "beta": 90.0, "gamma": 90.0}, "bulk_modulus_at_fixed_shape_and_sites_GPa": 68, "unstrained_gap_eV": 1.03, "stress_xx_yy_zz_GPa_tension_positive": [2.7, 2.7, 0.0], "atoms": [{"element": "P", "neighbours_ang": "1 In at 2.562, 3 In at 2.590", "bader_charge_e": -0.97}, {"element": "In", "neighbours_ang": "1 P at 2.562, 3 P at 2.590", "bader_charge_e": 0.97}]}, "structure_r2SCAN": {"space_group": "P6_3mc (186)", "cell_ang": [[4.26, 0.0, 0.0], [2.13, 3.69, 0.0], [0.0, 0.0, 67.462]], "atoms_ang": ["In 0.000 0.000 -0.012", "P 0.000 0.000 2.550", "In 4.260 2.460 3.360", "P 4.260 2.460 5.922", "In 2.130 1.230 6.732", "P 2.130 1.230 9.294", "In 0.000 0.000 10.103", "P 0.000 0.000 12.666", "In 4.260 2.460 13.475", "P 4.260 2.460 16.037", "In 2.130 1.230 16.852", "P 2.130 1.230 19.423", "In 4.260 2.460 20.232", "P 4.260 2.460 22.794", "In 0.000 0.000 23.603", "P 0.000 0.000 26.166", "In 2.130 1.230 26.975", "P 2.130 1.230 29.538", "In 4.260 2.460 30.347", "P 4.260 2.460 32.910", "In 0.000 0.000 33.719", "P 0.000 0.000 36.281", "In 2.130 1.230 37.091", "P 2.130 1.230 39.653", "In 4.260 2.460 40.463", "P 4.260 2.460 43.025", "In 0.000 0.000 43.835", "P 0.000 0.000 46.397", "In 2.130 1.230 47.206", "P 2.130 1.230 49.768", "In 4.260 2.460 50.584", "P 4.260 2.460 53.154", "In 2.130 1.230 53.963", "P 2.130 1.230 56.525", "In 0.000 0.000 57.335", "P 0.000 0.000 59.897", "In 4.260 2.460 60.706", "P 4.260 2.460 63.269", "In 2.130 1.230 64.078", "P 2.130 1.230 66.641"]}, "run_times": ["r²SCAN relaxation of the perfect crystal, in the DFT code (2 atoms): 7 s on 8 vCPUs (AMD EPYC).", "r²SCAN relaxation of a fault, with single points of it and of the perfect crystal, in the DFT code (40 atoms): 458 s on 16 vCPUs (Intel Xeon).", "HSE06 single points on r²SCAN's structures, in the DFT code (40 atoms): 680 s on 16 vCPUs (Intel Xeon).", "PBEsol search for the perfect crystal's volume, in the DFT code (2 atoms): 4 s on 8 vCPUs (AMD EPYC).", "PBEsol single points on r²SCAN's structures, in the DFT code (40 atoms): 260 s on 16 vCPUs (Intel Xeon).", "LDA search for the perfect crystal's volume, in the DFT code (2 atoms): 4 s on 8 vCPUs (AMD EPYC).", "LDA single points on r²SCAN's structures, in the DFT code (40 atoms): 325 s on 16 vCPUs (Intel Xeon).", "TASK single points on r²SCAN's structures, in the DFT code (40 atoms): 467 s on 16 vCPUs (Intel Xeon)."]}